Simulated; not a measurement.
{"formula": "C14H22I2N2O4PtS2", "space_group": "P-1", "property": "band gap under pressure", "method": {"name": "r²SCAN+rVV10, from cells of slightly less and more volume with the shape and atoms relaxed, at 0 K", "program": "dft", "known_error": "In our tests of r²SCAN on nine mostly stiff crystals without moments, the gap's dE/d ln V was on average 1.0 eV from the measured one and its dE/dP 7 meV per GPa, though a soft crystal's error per GPa can be many times that."}, "notes": ["Its molecules, chains or layers are only weakly bound to one another, so the modulus, and any slope per GPa, is rough.", "The slopes leave out spin–orbit coupling, which can change them.", "The remaining notes are on the crystal's structure and ground state.", "In a crystal of molecules, the gap in r²SCAN+rVV10 was typically 35 to 45% narrower than by G₀W₀ in our tests.", "With spin–orbit coupling a gap in r²SCAN+rVV10 is usually too narrow, so it needn't be nearer the real one than the gap without."], "caution": "Some of these results are doubtful; see the notes after them.", "values": {"gap_slope_with_pressure_meV_per_GPa": -6.4, "gap_slope_with_log_volume_eV": 0.07, "least_direct_gap_slope_with_log_volume_eV": 0.04, "hydrostatic_bulk_modulus_GPa": 11.3}, "structure": {"cell": {"a": 5.989, "b": 7.677, "c": 11.885, "alpha": 78.34, "beta": 83.44, "gamma": 83.32}, "sites": [["N", "2i", 0.1929, 0.7956, 0.0872], ["H", "2i", 0.0713, 0.2611, 0.787], ["H", "2i", 0.1058, 0.7924, 0.4226], ["H", "2i", 0.1703, 0.7016, 0.5664], ["H", "2i", 0.2076, 0.933, 0.506], ["H", "2i", 0.2202, 0.3854, 0.3972], ["H", "2i", 0.2905, 0.422, 0.9249], ["H", "2i", 0.2896, 0.0841, 0.7114], ["H", "2i", 0.432, 0.9018, 0.2523], ["H", "2i", 0.4725, 0.8304, 0.9677], ["H", "2i", 0.4515, 0.5982, 0.7394], ["H", "2i", 0.4753, 0.0419, 0.3504], ["Pt", "1a", 0, 0, 0], ["C", "2i", 0.1034, 0.702, 0.1862], ["C", "2i", 0.2154, 0.7981, 0.4888], ["C", "2i", 0.2258, 0.5608, 0.253], ["C", "2i", 0.408, 0.7523, 0.0486], ["C", "2i", 0.449, 0.5136, 0.2129], ["C", "2i", 0.4619, 0.3886, 0.8902], ["C", "2i", 0.4678, 0.0821, 0.6801], ["O", "2i", 0.1187, 0.4813, 0.3511], ["O", "2i", 0.3567, 0.2288, 0.4719], ["S", "2i", 0.5006, 0.7351, 0.4384], ["I", "2i", 0.0242, 0.1912, 0.157]], "relaxed_in": "r²SCAN+rVV10", "starting_structure": "a measured one from the Crystallography Open Database"}, "ground_state": {"method": "r²SCAN+rVV10", "program": "dft", "energy_above_hull_meV_per_atom": 223, "band_gap_eV": 2.75, "band_gap_with_spin_orbit_eV": 2.52, "magnetic_order": "none"}, "notes_on_the_results": {"notes": ["With 2% less and more volume (steps of 0.02 in ln V), and the shape and atoms relaxed, the pressure changes by +0.24 and −0.21 GPa, which is a bulk modulus of 11.3 GPa. Each 1% of volume changes a by 0.12%, b by 0.30% and c by 0.57%, and the angles too.", "The r²SCAN+rVV10 gap changes by −2 meV when squeezed and by +1 meV when stretched, so dE/d ln V is 0.07 eV and dE/dP is −6.4 meV per GPa.", "The least direct gap changes by −1 meV when squeezed and by 0 meV when stretched, so its dE/d ln V is 0.04 eV and its dE/dP is −3.2 meV per GPa.", "Its elastic constants didn't settle whether the structure is mechanically stable, and these results are for it with its symmetry kept.", "A slope of under 1 eV in the volume is within the method's error, so even its sign is unsure.", "The remaining notes are on the crystal's structure and ground state.", "Its volume ends 6% smaller than in the measured structure from which it began. The calculation leaves out thermal and zero-point expansion."]}, "run_times": {"this_property": ["r²SCAN+rVV10 relaxation in a fixed cell, 11 runs (47 atoms, 84 k-points): from 12 s (1 step) to 3.6 min (10 steps) on 16 vCPUs, summing to 19 min.", "r²SCAN+rVV10 single point with band energies, 3 runs (47 atoms, 24 k-points, bands at 61 k-points): 11 to 38 s each on 16 vCPUs, summing to 81 s.", "Together these used 5.4 vCPU-hours."]}}